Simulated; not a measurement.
{"formula": "C6H8ClNO2", "space_group": "P-1", "property": "refractive index and optical absorption", "method": {"name": "r²SCAN+rVV10 by independent particles, moved to HSE06's gap, without excitons, local fields, phonons or spin–orbit coupling", "program": "dft", "known_error": "In our tests on three crystals of molecules or rare-gas atoms the refractive index was 6 to 9% too high, partly because their relaxed cells are denser than the measured ones."}, "notes": ["Local fields, which are strong in a molecule or a molecular ion, would lower the index most along its bonds, and can halve the birefringence, though they hardly changed a carbonate's.", "The onsets rest on HSE06's gap, which is too narrow in such crystals, and leave out excitons, which lower a real edge and so take back much of that error, or reverse it. In our two tests, that gap lay 0.3 and 0.4 eV above the measured edge of absorption.", "Coordinates of k are in the reciprocal axes of the conventional cell.", "The remaining notes are on the crystal's structure and ground state.", "In a crystal of molecules, the gap in r²SCAN+rVV10 was typically 35 to 45% narrower than by G₀W₀ in our tests."], "structure": {"cell": {"a": 6.612, "b": 7.001, "c": 7.927, "alpha": 74.26, "beta": 68.51, "gamma": 85.46}, "sites": [["C", "2i", 0.2028, 0.3814, 0.3431], ["C", "2i", 0.2258, 0.2792, 0.1941], ["C", "2i", 0.2292, 0.9732, 0.1196], ["C", "2i", 0.2493, 0.3826, 0.0102], ["C", "2i", 0.2526, 0.0703, 0.9372], ["C", "2i", 0.2635, 0.2765, 0.8813], ["H", "2i", 0.0571, 0.4716, 0.3598], ["H", "2i", 0.2065, 0.0071, 0.3742], ["H", "2i", 0.2182, 0.8141, 0.1756], ["H", "2i", 0.2627, 0.986, 0.8383], ["H", "2i", 0.2731, 0.6404, 0.836], ["H", "2i", 0.2813, 0.3562, 0.7386], ["H", "2i", 0.3277, 0.2101, 0.5123], ["H", "2i", 0.342, 0.4834, 0.2964], ["O", "2i", 0.1795, 0.2447, 0.5158], ["O", "2i", 0.2556, 0.581, 0.9708], ["N", "2i", 0.2179, 0.0812, 0.2393], ["Cl", "2i", 0.3257, 0.7609, 0.5666]], "relaxed_in": "r²SCAN+rVV10", "starting_structure": "a measured one from the Crystallography Open Database"}, "values": {"refractive_index_at_long_wavelengths": 1.77, "electronic_permittivity": 3.14, "refractive_index_at_589_nm": 1.82, "refractive_index_at_589_nm_by_polarisation": {"nearly perpendicular to the bc plane": 1.58, "at 30° from c": 1.89, "at 14° from b": 1.97}, "birefringence_at_long_wavelengths": 0.332, "birefringence_at_589_nm": 0.389, "abbe_number": 22, "onset_of_direct_absorption_at_1_per_μm_eV": 4.14, "onset_above_band_gap_eV": 0.18, "onset_of_direct_absorption_at_10_per_μm_eV": 4.18, "direct_absorption_at_589_nm_per_μm": 0, "efficiency_of_an_ideal_solar_cell_0.5_μm_thick_by_direct_absorption_percent": 0.0}, "ground_state": {"method": "r²SCAN+rVV10", "program": "dft", "energy_above_hull_meV_per_atom": 207, "magnetic_order": "none"}, "notes_on_the_results": {"notes": ["Every transition is moved up by 0.81 eV, which makes the least direct gap 4.11 eV, as in HSE06. The band gap in HSE06 is 3.96 eV, and without phonons nothing is absorbed between the two.", "The transition across r²SCAN+rVV10's least direct gap, at the zone-boundary point k = (0, 0.5, 0.5), is forbidden or nearly so: its Kane energy 2|p|²/m is under 0.01 eV. The first transition at that point whose mean Kane energy is 1 eV or more lies 0.07 eV higher. But absorption is strong just above that gap, so the transition across the least direct gap doesn't describe the edge.", "Some polarisation reaches 1 per μm at 4.12 eV, and at 4.61 eV all of them do, a spread of 0.48 eV. The first polarisation lies at 30° from c and the last at 11° from a, 81° apart.", "Up to 11 eV, the mean ε₂, smoothed by 0.1 eV, has 5 peaks, of which the lowest in energy and the most prominent are 2.7 at 4.6 eV, 1.5 at 5.2 eV, 2.8 at 5.7 eV and 2.5 at 7.4 eV.", "The remaining notes are on the crystal's structure and ground state.", "Its volume ends 6% smaller than in the measured structure from which it began. The calculation leaves out thermal and zero-point expansion."]}, "run_times": {"this_property": ["HSE06 single point with band energies (36 atoms, 18 k-points, bands at 7 k-points): 11 s on 16 vCPUs (AMD EPYC).", "r²SCAN+rVV10 single point with independent-particle optics (36 atoms, 60 k-points, 139 bands, k·p interpolation between the k-points): 21 s on 16 vCPUs (AMD EPYC).", "r²SCAN+rVV10 single point with independent-particle optics (36 atoms, 60 k-points, 1 k-point for the optics, 50 empty bands): 19 s on 16 vCPUs (AMD EPYC).", "Together these used 14 vCPU-minutes."]}}